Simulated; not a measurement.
{"property": "core-level binding energies and their shifts (XPS)", "surface": "bare RuAl(110)", "species": "Ru(dmbd)(CO)3 (tricarbonyl(2,3-dimethylbutadiene)ruthenium), adsorbed whole. 3 of its C are each bonded to 1 Al and 2 Ru of the surface; its Ru is bonded to 2 Al of the surface; 3 of its O are each bonded to 1 Ru of the surface.", "structure_from": "r²SCAN+rVV10 in our DFT code relaxed it, after a search with a learned potential. It's the lowest structure found in which the adsorbate stays whole, but the search also met a lower product of a reaction. In that functional it lies at -4.56 eV from the clean slab and the free adsorbate.", "series": ["Core levels after adsorption of compounds of Ru on bare RuAl(110), changing the ligands"], "slab": "The slab was cut from the bulk crystal, with 4 atomic layers. The lowest 2 are held at the bulk's places. Here its cell has 33 Ru, 32 Al, 9 C, 10 H and 3 O in all, on 1.00 nm², which makes 1.00 of the added species per nm².", "definition": "A binding energy is the energy that takes one electron out of that atom's core shell, with the other electrons relaxed and the nuclei held, as in the main line of an X-ray photoelectron spectrum (XPS). It counts from the Fermi level. For a shift from a gas, the clean face's work function is added. A shift is this line less the other, so that a positive one is a higher binding energy. Its initial-state part is the change in the depth of the shell's Kohn–Sham level without a hole, and its final-state part is the rest, which is negative where the hole is better screened. Satellites, multiplets and vibrations are left out.", "method": "Plane-wave PAW DFT in VASP 6.6.1, in r²SCAN, RPBE and PBEsol, all on that one structure, with a cutoff of 450 eV, real-space projectors, Gaussian smearing of 0.15 eV, a Γ-centred 3×3 mesh, and the Coulomb kernel cut off across the vacuum. The PAW files are Ru, Al_GW, C, H and O. Each energy is the difference of two self-consistent total energies, with and without the hole (ΔSCF). The hole is spherical and has no spin, and the rest of the core is frozen. The runs have no spin. The electron goes to the Fermi level. Our own classical correction, for a charge and its mirror image with the calculated dipole, takes out the repulsion of the hole's periodic images. Charges are Bader's, from critic2, and count the hole's own. They're only a rough guide to a shift, since a hole makes its atom's basin swell, and the border between two atoms of one element moves easily. So a species' gain of Bader electrons overstates what the hole draws from the slab, most of all where its atom is bonded to the surface. A bond here is a distance within about 0.4 Å of the sum of two covalent radii.", "scale": "The calculation gives only differences, so each functional is made to match one measured line of each element, which no shift depends on: Ru 3d5/2 at 280 eV from the Fermi level in ruthenium (as given by the X-Ray Data Booklet); O 1s at 539.9 eV in H2O gas (as given by Ozaki et al., 2016); C 1s at 290.84 eV in CH4 gas (as given by Wang and Chong, 2025); Al 2p3/2 at 72.7 eV from the Fermi level in aluminium (as given by Preobrajenski et al., 2021).", "known_errors": "Our lab check was on faces of metals, clean and with atoms or small molecules. r²SCAN missed 19 measured shifts of the substrate's own top atoms by 0.07 eV on average, or 20% of their mean size (RPBE by 0.06 eV and PBEsol by 0.06 eV), and by 0.1 at most, and had the right sign in 15 of the 15 of 0.2 eV or more. It missed 34 binding energies by 0.20 eV on average, or 0.05% (RPBE by 0.26 eV and PBEsol by 0.27 eV), and by 0.7 at most. In a change of those from one species or surface to another it missed by 0.29 eV, or 23% of the changes' mean size. That met our own marks. It had no case like this one, with such a species on this sort of substrate, so these values' errors may be larger. A transition metal's own line in a compound is less sure: r²SCAN missed 6 measured shifts of Ti, Cr, Fe and Co between gases by 0.45 eV on average, or 18% (HSE06 by 0.30 eV). The scale of Ru and Al is set in a metallic crystal, and carries over to other materials less well. On such scales r²SCAN's binding energies of gases were off from measurements by -0.1 to +0.1 eV for Sn, -1.2 to -0.3 eV for Ti, -1.1 to -0.3 eV for Cr, +0.3 to +0.4 eV for Fe and +0.2 to +0.9 eV for Co (at most 0.3%), and no other element was tested. A distance between such a line and another element's has that error too, and shifts between like compounds should be surer. On the molecules by which we chose the PAW files, r²SCAN's shifts differed on average from those of all-electron PySCF, whose whole core relaxes, by 0.34 eV for Ru (5%; 3 molecules; 0.07 eV in the final-state part alone), 0.03 eV for O (2%; 8 molecules; 0.05 eV in the final-state part alone), 0.05 eV for C (1%; 10 molecules; 0.03 eV in the final-state part alone) and 0.15 eV for Al (6%; 6 molecules; 0.09 eV in the final-state part alone). In tests on Al, Cu or Ru, a line moved by 0.02 eV on average and 0.07 at most with the holes twice as far apart, at the same coverage (6 holes, in PBEsol); by 0.01 eV on average and 0.02 at most with a finer k-mesh (6 holes, in PBEsol); by 0.04 eV on average and 0.14 at most with a cutoff of 600 eV and exact projectors (6 holes, in r²SCAN). At the top of a tall species the holes' distance moved one by 0.11 eV. No thicker slab of a metal was tested. No shift of a surface species from a free molecule was checked against measurements, and such a one also has the error of the face's vacuum level. The lines are for this coverage, and include the field of the species in the other cells. In three PBEsol tests outside metals, a quarter of the coverage moved a line by 0.14 to 0.37 eV, or 14 to 27% of the species' change to the vacuum level. A line also depends on its structure: bonds 0.02 Å shorter moved one molecule's Hf 4f by 0.22 eV.", "not_calculated": "The lines of 1 further sort of atom in or beside the species.", "substrate": {"about": "Its own lines are of a hole in a supercell of 128 atoms of the bulk crystal, at the slab's calculated lattice. The scales' crystals have lattices of their own, so even a pure metal's line can differ a little from the one that sets its scale.", "binding_energy_eV": {"Ru 3d5/2": {"r²SCAN": 278.67, "RPBE": 278.71, "PBEsol": 278.68}, "Al 2p3/2": {"r²SCAN": 71.62, "RPBE": 71.71, "PBEsol": 71.67}}, "clean_face's_work_function_eV": {"r²SCAN": 4.75, "RPBE": 4.58, "PBEsol": 4.8}, "work_function_with_the_species_in_r²SCAN_eV": 4.24}, "lines": [{"line": "Ru 3d5/2", "atom": "Ru1", "which_is": "Ru in Ru(dmbd)(CO)3, bonded to 7 C, and to 2 Al of the surface", "atoms_like_it_with_itself": 1, "bond_lengths_ang": {"C": "2.05 to 2.28", "surface Al": [2.62, 2.64]}, "height_over_the_clean_face's_outermost_heavy_atom_ang": 2.1, "binding_energy_eV": {"r²SCAN": 280.27, "RPBE": 280.27, "PBEsol": 280.21}, "shifts": [{"from": "the substrate's own line", "eV": {"r²SCAN": 1.6, "RPBE": 1.56, "PBEsol": 1.52}, "initial-state_part_in_r²SCAN_eV": 1.33, "final-state_part_in_r²SCAN_eV": 0.27}, {"from": "free Ru(dmbd)(CO)3's Ru bonded to 7 C", "eV": {"r²SCAN": -2.39, "RPBE": -2.36, "PBEsol": -2.22}, "initial-state_part_in_r²SCAN_eV": 0.04, "final-state_part_in_r²SCAN_eV": -2.43}], "in_r²SCAN": {"bader_charge_without_and_with_the_hole_e": [0.24, -0.04], "species'_gain_of_bader_electrons_with_the_hole": 0.91, "correction_for_the_hole's_images_already_included_eV": -0.01}}, {"line": "O 1s", "atom": "O2", "which_is": "O in Ru(dmbd)(CO)3, bonded to C, and to Ru of the surface", "atoms_like_it_with_itself": 3, "bond_lengths_ang": {"C": [1.24], "surface Ru": [2.22]}, "height_over_the_clean_face's_outermost_heavy_atom_ang": 2.2, "binding_energy_eV": {"r²SCAN": 530.92, "RPBE": 530.94, "PBEsol": 531.11}, "shifts": [{"from": "free Ru(dmbd)(CO)3's O bonded to C", "eV": {"r²SCAN": -3.5, "RPBE": -3.46, "PBEsol": -3.27}, "initial-state_part_in_r²SCAN_eV": -0.48, "final-state_part_in_r²SCAN_eV": -3.02}], "in_r²SCAN": {"bader_charge_without_and_with_the_hole_e": [-1.14, -0.76], "species'_gain_of_bader_electrons_with_the_hole": 0.87, "range_of_the_like_atoms'_initial-state_shifts_from_this_one_eV": [-0.02, 0.05], "correction_for_the_hole's_images_already_included_eV": 0.0}}, {"line": "C 1s", "atom": "C3", "which_is": "C in Ru(dmbd)(CO)3, bonded to O and Ru, and to 2 Ru and Al of the surface", "atoms_like_it_with_itself": 3, "bond_lengths_ang": {"O": [1.24], "Ru": [2.05], "surface Ru": [2.16, 2.21], "surface Al": [2.23]}, "height_over_the_clean_face's_outermost_heavy_atom_ang": 1.6, "binding_energy_eV": {"r²SCAN": 285.37, "RPBE": 285.37, "PBEsol": 285.58}, "shifts": [{"from": "free Ru(dmbd)(CO)3's C bonded to O and Ru", "eV": {"r²SCAN": -2.89, "RPBE": -2.74, "PBEsol": -2.62}, "initial-state_part_in_r²SCAN_eV": 0.22, "final-state_part_in_r²SCAN_eV": -3.11}], "in_r²SCAN": {"bader_charge_without_and_with_the_hole_e": [0.32, -0.32], "species'_gain_of_bader_electrons_with_the_hole": 1.05, "range_of_the_like_atoms'_initial-state_shifts_from_this_one_eV": [-0.03, 0.04], "correction_for_the_hole's_images_already_included_eV": 0.0}}, {"line": "C 1s", "atom": "C4", "which_is": "C in Ru(dmbd)(CO)3, bonded to 2 H, C and Ru", "atoms_like_it_with_itself": 2, "bond_lengths_ang": {"H": [1.08, 1.08], "C": [1.42], "Ru": [2.19]}, "height_over_the_clean_face's_outermost_heavy_atom_ang": 4.0, "binding_energy_eV": {"r²SCAN": 283.65, "RPBE": 283.73, "PBEsol": 283.81}, "shifts": [{"from": "free Ru(dmbd)(CO)3's C bonded to 2 H, C and Ru", "eV": {"r²SCAN": -1.43, "RPBE": -1.45, "PBEsol": -1.35}, "initial-state_part_in_r²SCAN_eV": 0.56, "final-state_part_in_r²SCAN_eV": -1.99}], "in_r²SCAN": {"bader_charge_without_and_with_the_hole_e": [-0.11, -1.17], "species'_gain_of_bader_electrons_with_the_hole": 0.87, "correction_for_the_hole's_images_already_included_eV": -0.05}}, {"line": "C 1s", "atom": "C5", "which_is": "C in Ru(dmbd)(CO)3, bonded to 3 C and Ru", "atoms_like_it_with_itself": 2, "bond_lengths_ang": {"C": [1.42, 1.44, 1.5], "Ru": [2.2]}, "height_over_the_clean_face's_outermost_heavy_atom_ang": 4.2, "doubt": "The hole draws much of an electron from the slab, although it lies over 4 Å above the surface. That state may be weak in a spectrum, whose main line would then lie higher.", "binding_energy_eV": {"r²SCAN": 284.61, "RPBE": 284.63, "PBEsol": 284.77}, "shifts": [{"from": "free Ru(dmbd)(CO)3's C bonded to 3 C and Ru", "eV": {"r²SCAN": -1.66, "RPBE": -1.68, "PBEsol": -1.57}, "initial-state_part_in_r²SCAN_eV": 0.3, "final-state_part_in_r²SCAN_eV": -1.96}], "in_r²SCAN": {"bader_charge_without_and_with_the_hole_e": [-0.12, -1.21], "species'_gain_of_bader_electrons_with_the_hole": 0.85, "range_of_the_like_atoms'_initial-state_shifts_from_this_one_eV": [0.0, 0.21], "correction_for_the_hole's_images_already_included_eV": -0.05}}, {"line": "C 1s", "atom": "C6", "which_is": "C in Ru(dmbd)(CO)3, bonded to 3 H and C", "atoms_like_it_with_itself": 2, "bond_lengths_ang": {"H": [1.09, 1.09, 1.1], "C": [1.5]}, "height_over_the_clean_face's_outermost_heavy_atom_ang": 4.8, "doubt": "With a hole in every cell the work function is under 2 eV, so the species probably draws too many electrons. In one such test, putting the holes twice as far apart cut those by 30%, and the line by 0.11 eV. The hole draws much of an electron from the slab, although it lies over 4 Å above the surface. That state may be weak in a spectrum, whose main line would then lie higher.", "binding_energy_eV": {"r²SCAN": 284.79, "RPBE": 284.85, "PBEsol": 284.81}, "shifts": [{"from": "free Ru(dmbd)(CO)3's C bonded to 3 H and C", "eV": {"r²SCAN": -1.38, "RPBE": -1.39, "PBEsol": -1.3}, "initial-state_part_in_r²SCAN_eV": 0.07, "final-state_part_in_r²SCAN_eV": -1.45}], "in_r²SCAN": {"bader_charge_without_and_with_the_hole_e": [-0.01, -1.12], "species'_gain_of_bader_electrons_with_the_hole": 0.77, "range_of_the_like_atoms'_initial-state_shifts_from_this_one_eV": [0.0, 0.09], "correction_for_the_hole's_images_already_included_eV": -0.21}}, {"line": "Al 2p3/2", "atom": "Al7", "which_is": "surface Al bonded to 6 Ru and 3 Al, and to 2 C and Ru of the species", "atoms_like_it_with_itself": 1, "bond_lengths_ang": {"Ru": [2.47, 2.49, 2.54, 2.58, 2.6, 2.66], "Al": [2.89, 2.89, 2.93], "species C": [2.23, 2.34], "species Ru": [2.64]}, "height_over_the_clean_face's_outermost_heavy_atom_ang": -0.1, "binding_energy_eV": {"r²SCAN": 72.38, "RPBE": 72.43, "PBEsol": 72.39}, "shifts": [{"from": "the substrate's own line", "eV": {"r²SCAN": 0.76, "RPBE": 0.73, "PBEsol": 0.72}, "initial-state_part_in_r²SCAN_eV": 0.75, "final-state_part_in_r²SCAN_eV": 0.01}], "in_r²SCAN": {"bader_charge_without_and_with_the_hole_e": [2.07, 0.82], "correction_for_the_hole's_images_already_included_eV": 0.0}}, {"line": "Ru 3d5/2", "atom": "Ru8", "which_is": "surface Ru bonded to 6 Al and 4 Ru, and to 2 C of the species", "atoms_like_it_with_itself": 1, "bond_lengths_ang": {"Al": [2.58, 2.58, 2.66, 2.71, 2.72, 2.74], "Ru": [2.92, 2.92, 3.07, 3.13], "species C": [2.03, 2.21]}, "height_over_the_clean_face's_outermost_heavy_atom_ang": 0.2, "binding_energy_eV": {"r²SCAN": 279.24, "RPBE": 279.26, "PBEsol": 279.24}, "shifts": [{"from": "the substrate's own line", "eV": {"r²SCAN": 0.58, "RPBE": 0.56, "PBEsol": 0.55}, "initial-state_part_in_r²SCAN_eV": 0.49, "final-state_part_in_r²SCAN_eV": 0.09}], "in_r²SCAN": {"bader_charge_without_and_with_the_hole_e": [-1.0, -1.0], "correction_for_the_hole's_images_already_included_eV": 0.0}}, {"line": "Ru 3d5/2", "atom": "Ru9", "which_is": "surface Ru bonded to 6 Al and 4 Ru, and to C and O of the species", "atoms_like_it_with_itself": 3, "bond_lengths_ang": {"Al": [2.57, 2.6, 2.6, 2.6, 2.61, 2.66], "Ru": [2.92, 3.02, 3.03, 3.04], "species C": [2.17], "species O": [2.22]}, "height_over_the_clean_face's_outermost_heavy_atom_ang": 0.1, "binding_energy_eV": {"r²SCAN": 278.94, "RPBE": 278.96, "PBEsol": 278.94}, "shifts": [{"from": "the substrate's own line", "eV": {"r²SCAN": 0.27, "RPBE": 0.25, "PBEsol": 0.26}, "initial-state_part_in_r²SCAN_eV": 0.33, "final-state_part_in_r²SCAN_eV": -0.06}], "in_r²SCAN": {"bader_charge_without_and_with_the_hole_e": [-1.39, -1.29], "range_of_the_like_atoms'_initial-state_shifts_from_this_one_eV": [-0.03, 0.06], "correction_for_the_hole's_images_already_included_eV": 0.0}}, {"line": "Al 2p3/2", "atom": "Al10", "which_is": "surface Al bonded to 6 Ru and 3 Al, and to C and Ru of the species", "atoms_like_it_with_itself": 1, "bond_lengths_ang": {"Ru": [2.51, 2.52, 2.56, 2.57, 2.61, 2.72], "Al": [2.92, 2.92, 3.01], "species C": [2.32], "species Ru": [2.62]}, "height_over_the_clean_face's_outermost_heavy_atom_ang": 0.0, "binding_energy_eV": {"r²SCAN": 72.07, "RPBE": 72.15, "PBEsol": 72.12}, "shifts": [{"from": "the substrate's own line", "eV": {"r²SCAN": 0.45, "RPBE": 0.44, "PBEsol": 0.45}, "initial-state_part_in_r²SCAN_eV": 0.52, "final-state_part_in_r²SCAN_eV": -0.07}], "in_r²SCAN": {"bader_charge_without_and_with_the_hole_e": [1.93, 0.55], "correction_for_the_hole's_images_already_included_eV": 0.0}}], "agreement_of_the_functionals": {"shifts_whose_sign_they_agree_on": 11, "shifts_whose_sign_they_disagree_on": 0, "their_mean_span": "0.10 eV, or 7% of the shifts' mean size"}, "clean_face's_top_atoms'_binding_energies_in_r²SCAN_eV": ["Ru bonded to 6 Al and 4 Ru, 0.0 Å deep: 278.53", "Al bonded to 6 Ru and 4 Al, 0.0 Å deep: 71.71", "Al bonded to 8 Ru and 6 Al, 2.1 Å deep: 71.68", "Ru bonded to 8 Al and 6 Ru, 2.1 Å deep: 278.81"], "structure": {"about": "In Å, with z along the outward normal. The atoms with lines are numbered, and the rest of the species and the slab's nearest atoms follow.", "cell_ang": [[11.907, 0.0, 0.0], [-5.954, 8.42, 0.0], [0.0, 0.0, 23.0]], "atoms": ["Ru1 0.00 0.00 0.00", "O2 -2.36 1.99 0.16", "C3 1.49 1.32 -0.46", "C4 -0.05 1.06 1.91", "C5 0.42 -0.26 2.15", "C6 1.77 -0.51 2.74", "Al7 1.49 -0.09 -2.18", "Ru8 -0.04 2.06 -1.87", "Ru9 -2.96 2.02 -1.98", "Al10 -1.56 -0.19 -2.10", "C -1.71 -0.95 1.17", "C -0.49 -1.31 1.78", "C -0.17 -2.76 1.98", "H -2.31 -1.77 0.77", "H -2.27 -0.07 1.45", "H -0.67 -3.37 1.23", "H 0.90 -2.98 1.96", "H -0.55 -3.06 2.97", "H 2.23 -1.43 2.39", "H 1.68 -0.56 3.83", "H 2.43 0.32 2.50", "H 0.67 1.87 2.04", "H -1.08 1.34 2.10", "C 1.23 -1.70 -0.51", "O 2.22 -2.14 0.09", "O 2.36 1.91 0.20", "C -1.45 1.51 -0.51", "Ru 0.01 -2.22 -1.96", "Ru 2.88 2.02 -1.96", "Ru 2.94 -2.22 -1.99", "Ru 2.95 -0.10 -4.17", "Ru -0.03 -0.09 -4.14", "Ru -2.99 -2.24 -2.07", "Ru -3.00 -0.09 -4.17", "Al -4.51 4.06 -2.12", "Al 1.43 4.17 -2.11", "Al -1.50 4.17 -2.12", "Al -1.52 2.02 -4.14", "Al -4.47 -0.10 -2.09", "Al -4.49 2.00 -4.14", "Al 1.47 2.01 -4.16", "Al 1.46 -2.22 -4.14", "Al -1.54 -2.22 -4.19", "Al 4.42 -0.08 -2.09", "Ru -3.00 4.11 -4.16", "Ru -5.98 1.99 -2.07", "Ru -0.03 4.10 -4.16", "Al -1.50 -4.32 -2.06"]}, "run_times": ["the ground state of a slab in VASP, in PBEsol and then RPBE and then r²SCAN (87 atoms): 1,568 s on 16 vCPUs (AMD EPYC).", "a core hole of a slab in VASP, in PBEsol and then RPBE and then r²SCAN, 10 runs (87 atoms): 764 to 1,479 s each on 16 vCPUs (AMD EPYC, Intel Xeon)."]}